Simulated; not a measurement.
{"formula": "GeSe2", "space_group": "Fdd2", "property": "point defect", "of": {"defect": "Ga on Ge's site", "site": ["Ge", "8a", 0, 0, 0]}, "method": {"name": "r²SCAN+rVV10 supercell at one k-point, searched from several starting structures in PBEsol, corrected for its size, and set against HSE06's band edges", "program": "VASP 6.6.1, with our DFT code for the band edges and the permittivity, and pydefect 0.10.1 for the correction", "known_error": "Twenty-four acceptors' levels were 0.26 eV from measured ones on average, and mostly too deep, and localised holes were up to 0.8 eV too deep; formation energies were 0.5 eV off for Schottky and Frenkel pairs, nearly all in halides, and a like calculation of neutral oxygen vacancies was 0.8 eV off."}, "notes": ["Charges from +3 to −1 were calculated, in a supercell of 54 atoms whose images lie 12.4 Å apart. There, at one mean-value k-point, away from Γ, VASP relaxed 15 defect structures with PBEsol, and then, with r²SCAN+rVV10, the best at each charge that the defect held. A relaxation stops, often at its first step in the second functional, once it is predicted to gain under 4 meV more in the first or 8 meV in the second, and that gain is counted. One that runs out of steps may have up to 50 meV left. The size correction (after Kumagai and Oba) uses a static permittivity of 6.5 to 9.6 by axis. Of two sites it is on the one that is lowest at a charge of −1, by 0.03 eV in PBEsol. Its other charges were started only there, and on another site its levels may differ.", "The remaining notes are on the crystal's structure and ground state.", "The gap in r²SCAN+rVV10 is typically 20 to 30% too narrow, by our tests."], "caution": "Some of these results are doubtful; see the notes after them.", "structure": {"cell": {"a": 12.382, "b": 23.671, "c": 7.163}, "sites": [["Ge", "8a", 0, 0, 0], ["Ge", "16b", 0.1235, 0.1383, -0.0163], ["Se", "16b", 0.0484, 0.0746, 0.2051], ["Se", "16b", 0.0579, 0.1288, 0.6748], ["Se", "16b", 0.0866, 0.2306, 0.0891]], "relaxed_in": "r²SCAN+rVV10", "starting_structure": "a calculated one from the Materials Project"}, "values": {"host_band_gap_eV": 2.48, "stable_charges": [0, -1], "further_charges_may_be_stable": true, "transition_levels": [{"charges": "0/-1", "above_valence_band_eV": 0.77, "below_conduction_band_eV": 1.71, "kind": "hole localised at the defect"}], "formation_energy_with_fermi_level_at_valence_band_top_eV": {"0": 0.83, "-1": 1.59}, "formation_energy_with_fermi_level_in_mid_gap_eV": 0.35, "growth_for_these_energies": {"favours_the_defect": "most", "chemical_potentials_from_elements_at_0_K_eV": {"Ga": -1.67, "Ge": -0.78}, "in_equilibrium_with": ["solid Ge₄Se₉ from the Materials Project", "solid Ga₂Se₃ from the Materials Project"]}, "unpaired_electrons": {"0": 1, "-1": 0}, "capture_of_a_carrier": {"charge_before": 0, "captures": "electron", "zero_phonon_line_eV": 1.71, "relaxation_energy_eV": 0.32, "mean_phonon_energy_meV": 24, "huang_rhys_factor": null, "classical_barrier_to_nonradiative_capture_eV": 1.54, "emission_peak_if_radiative_eV": 1.4, "emission_width_at_300_K_eV": 0.31}}, "ground_state": {"method": "r²SCAN+rVV10", "program": "our DFT code", "energy_above_hull_meV_per_atom": 11, "magnetic_order": "none"}, "notes_on_the_results": {"notes": ["Aligned by the mean electrostatic potential, HSE06's valence-band top lies 0.34 eV below r²SCAN+rVV10's, and its conduction-band bottom 0.31 eV above r²SCAN+rVV10's, whose gap is 1.83 eV with the supercell's settings. Unless it is said below, a deep level stays put while those edges move, so its depth changes by that edge's shift.", "At the level (0/−1) the hole is localised on a single Se (one with 1 Ga and 1 Ge neighbours). Its energy is taken from the orbital that it empties, in the distorted cell with that orbital filled, since r²SCAN would spread it out, and moves with the valence-band top from r²SCAN to HSE06. It isn't known whether the defect can turn positive, since no starting structure put a second hole into the first one's distortion.", "At a charge of −1, it has 4 Se at 2.41 Å, where Ge had 4 Se at 2.37 Å. At a charge of 0 the defect has the localised hole. 59% of its orbital is on one Se, with 12% on another Se nearby. The first Se's bond to Ge, of 2.32 Å, lengthens by 0.08 Å, and its bond to Ga, of 2.41 Å, lengthens by 0.08 Å.", "At a charge of 0 the defect can capture an electron from the conduction-band bottom, which frees 1.71 eV. The atoms then move, by 7.6 amu^½ Å in mass-weighted distance, and give 0.32 eV to phonons, so the emission peaks at 1.40 eV. Of that relaxation, 0.08 eV is the correction for the cell's size, mostly for the ions' polarisation beyond it. The motion and its forces are only those within the cell. By the forces that set off that motion, the phonons' mean energy is 24 meV, and so the Huang–Rhys factor is 13. That makes the band 0.21 eV wide at half its height in the cold, and 0.31 eV at 300 K. The two states' parabolas cross 1.5 eV up, which is the classical barrier to capture without light. Any error in HSE06's gap passes into these energies. Stiff modes rule the phonons' mean energy, and far softer ones the atoms' motion, so that Huang–Rhys factor can't be trusted. In our tests in GaN, this method's emission peaks were 0.15 to 0.9 eV too low.", "With the Fermi level less than 0.89 eV below the conduction-band bottom its energy is below zero, so it would form until it had pushed the Fermi level back.", "Only the nearest neighbours are listed, so longer bonds may be left out. HSE06 often makes so wide a gap too narrow, by a few tenths of an eV or, in the widest, by over 2 eV, so levels may lie further from one edge or both than is given, and one just inside the true gap may be missed. The edges' error also passes into the formation energies of charged states, and of those with a shallow or localised carrier.", "The remaining notes are on the crystal's structure and ground state.", "The crystal lies 11 meV per atom above another structure of this formula, one from the Materials Project in space group I-42d."]}, "run_times": {"this_property": ["Our DFT code, r²SCAN single point, 2 runs (18 atoms): 23 s (21 k-points) and 60 s (81 k-points) on 4 vCPUs (Intel Xeon 6975P-C).", "Our DFT code, r²SCAN single point with band energies, 5 runs (18 atoms): from 23 s (21 k-points, bands at 10 k-points) to 1.7 min (63 k-points, bands at 4 k-points) on 4 vCPUs, summing to 4.9 min.", "Our DFT code, HSE06 single point with band energies (18 atoms, 21 k-points, bands at 3 k-points): 3.7 min on 16 vCPUs (AMD EPYC).", "Our DFT code, r²SCAN DFPT Γ-point phonons, permittivity and Born charges with their ground state (18 atoms, 32 k-points, further k-points of its own for the field's response): 9.2 min on 4 vCPUs (AMD EPYC).", "pydefect, finite-size charge corrections, 22 runs: 1 to 3 s each on 4 vCPUs, summing to 46 s.", "Its runs, timed or not, include those on the perfect crystal, and any on an element, but not those behind its hull of competing phases."]}}